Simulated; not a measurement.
{"formula": "CuMn5Te8", "space_group": "F-43m", "property": "orbital make-up of the electronic states", "method": {"name": "r²SCAN+rVV10, with Löwdin's projections of the states", "program": "our DFT code", "known_error": "In our tests on 61 crystals, our DFT code and VASP agreed within 0.05 eV on a centre and 1 point on a share nine times in ten, but another choice of orbitals often changes a share by 10 to 60% of itself, and typically moves a centre by 0.1 eV, or by 0.3 for an early metal's d and 0.7 for a metal's p."}, "notes": ["Our DFT code projects the states on free atoms' orbitals, made orthogonal by Löwdin's method, and our own script averages over energy, so counts and shares are approximate.", "A shell's centre is the mean energy of the middle 80% of its filled states, over all its element's atoms, and its marks are the means around their 10% and 90% points. Its count includes its share of the bonds, so a formally empty shell has one too.", "Energies are from the Fermi level, and states are counted down to −12 eV, or −17 for Te 5s and Te 5p. A shell may have gaps between its marks, so its centre is a mean and needn't be a level. Weight in a distant band can pull a mark far out, and the centre too.", "Densities of states are of both spins, and are converged to about 5%, except beside narrow peaks and in dips. Those at the Fermi level are averaged over about 0.1 eV, so beside a steep edge they take in its tail.", "The rest of the states lies in shells that aren't named, such as most elements' outer s, or in no orbital, as between the atoms. Most metals' empty p shells aren't projected on, so their neighbours' counts and shares take in part of that weight.", "These states are calculated without spin–orbit coupling, which would split Te 5p.", "The remaining notes are on the crystal's structure and ground state.", "r²SCAN+rVV10 can give a metal moments that are too large, or that the real one lacks, and can choose the wrong order.", "r²SCAN's large moments on Mn made several metals' volumes over 5% too large in our tests."], "caution": "The crystal's structure or ground state is in some doubt; see the notes after the results.", "values": {"filled_shells": {"Cu 3d": {"electrons_per_atom": 9.8, "centre_eV": -2.63, "lower_mark_eV": -3.7, "upper_mark_eV": -1.5}, "Mn 3d": {"electrons_per_atom": 5.4, "centre_eV": -3.66, "lower_mark_eV": -4.7, "upper_mark_eV": -2.0}, "Te 5s": {"electrons_per_atom": 1.9, "centre_eV": -11.42, "lower_mark_eV": -12.2, "upper_mark_eV": -8.8}, "Te 5p": {"electrons_per_atom": 4.7, "centre_eV": -3.0, "lower_mark_eV": -5.1, "upper_mark_eV": -0.9}}, "states_at_the_fermi_level_per_eV_per_atom": 0.36, "mean_states_per_eV_per_atom_in_ranges_from_the_fermi_level": {"−1.5 to 0 eV": 0.45, "−0.3 to 0 eV": 0.36, "0 to 0.3 eV": 0.38, "0 to 1.5 eV": 0.61}, "shares_at_the_fermi_level_percent": {"Te 5p": 74, "Mn 3d": 17, "Cu 3d": 3, "Te 5s": 2, "the rest": 5}, "states_at_the_fermi_level_per_eV_per_atom_of_its_element": {"Cu 3d": 0.14, "Mn 3d": 0.17, "Te 5s": 0.01, "Te 5p": 0.46}}, "structure": {"cell": {"a": 11.418}, "sites": [["Cu", "4a", 0, 0, 0], ["Mn", "4c", 0.25, 0.25, 0.25], ["Mn", "16e", 0.628, 0.628, 0.628], ["Te", "16e", 0.3836, 0.3836, 0.3836], ["Te", "16e", 0.8703, 0.8703, 0.8703]], "relaxed_in": "r²SCAN+rVV10", "starting_structure": "a calculated one from the Alexandria database"}, "ground_state": {"method": "r²SCAN+rVV10", "program": "our DFT code", "energy_above_hull_meV_per_atom": 27, "magnetic_order": "ferromagnetic"}, "notes_on_the_results": {"notes": ["Within 1.5 eV of the Fermi level the density of states, per eV and atom and averaged over about 0.1 eV, is highest (1.39) at +1.40 eV. Within 1.5 eV of the Fermi level it is lowest (0.29) at +0.70 eV.", "The remaining notes are on the crystal's structure and ground state.", "The Mn ions lie on a symmetry axis and, by a rough count from the net moment, may have their d level partly filled, and no run started from a Jahn–Teller distortion that alternates from ion to ion. So r²SCAN+rVV10 could have missed a gap that needs such a distortion, or an order of the orbitals or charges."]}, "run_times": {"this_property": ["Our DFT code, r²SCAN+rVV10 single point with density of states (14 atoms, 6×6×6 k-mesh, 10×10×10 k-mesh for the density of states, spin-polarised): 98 s on 16 vCPUs (AMD EPYC)."]}}